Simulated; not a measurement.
{"formula": "NaTlCo2Cl8", "space_group": "P-1", "property": "relaxed structure and formation energy", "method": {"name": "r²SCAN+U+rVV10 (U = 2.3 eV on Co)", "program": "our DFT code", "known_error": "On oxides and halides with a U in our tests, it missed measured formation enthalpies by 0.03 eV per atom and volumes by 2% on average. Its competing phases and elements may have used any of our builds. Put on one zero, their energies agreed within 0.13 meV per atom in nine of ten, but about one magnetic run in fifty ended in another state."}, "notes": ["A learned potential took the relaxation's first steps, and DFT finished it. No distortion of lower symmetry was looked for, except any that an order of spins or orbitals brings, so the crystal may be unstable against one.", "The values with spin–orbit coupling rest on a further run, with no atom moved and the spins started along c. All the others leave it out. In our tests on six compounds, our DFT code and VASP differed by 0.01 eV per atom on average in the coupling's effect on the formation energy.", "The hull is built from a list of measured and predicted phases of these elements, in the same method. Most of those were relaxed by a learned potential and then loosely by DFT, which in a few left the potential's cell as it was.", "The energies of the metals with a U, and of O₂, F₂ and Cl₂, each have a shift that is fitted to measured formation enthalpies.", "A label such as Cl1 counts that element's sites, in the structure's order.", "The formation energy is relative to bcc Na, hcp Tl, Co's fitted energy and Cl₂'s fitted energy.", "Our list of phases has no other structure of this formula, so none was compared.", "Its gap is called direct or indirect in the zone of the magnetic cell, which is twice as large as the crystal's primitive cell and folds its bands.", "In our tests on five chlorides and bromides, the gap in r²SCAN with a U was up to 1.5 eV too narrow.", "r²SCAN+U+rVV10 can choose the wrong magnetic order, or give one to a crystal that really has none.", "With a U, an order of the d orbitals can distort a crystal far more than it really does."], "caution": "Some of these results are doubtful; see the notes after them.", "structure": {"cell": {"a": 6.268, "b": 6.282, "c": 9.553, "alpha": 71.22, "beta": 89.71, "gamma": 61.43}, "sites": [["Na", "1a", 0, 0, 0], ["Tl", "1f", 0.5, 0, 0.5], ["Co", "2i", 0.2502, 0.5022, 0.7425], ["Cl", "2i", 0.0662, 0.2343, 0.1846], ["Cl", "2i", 0.1659, 0.676, 0.499], ["Cl", "2i", 0.3064, 0.1097, 0.8154], ["Cl", "2i", 0.4061, 0.5316, 0.1788]], "relaxed_in": "r²SCAN+U+rVV10 (U = 2.3 eV on Co)", "before_relaxation": {"source": "a calculated one from the Alexandria database", "space_group": "R-3", "cell": {"a": 6.523, "c": 27.856}, "sites": [["Na", "3a", 0, 0, 0], ["Tl", "3b", 0, 0, 0.5], ["Co", "6c", 0, 0, 0.2478], ["Cl", "6c", 0, 0, 0.1698], ["Cl", "18f", 0.0046, 0.3593, 0.9383]]}}, "values": {"formation_energy_eV_per_atom": -1.001, "energy_above_hull_meV_per_atom": 163, "band_gap_eV": 1.33, "gap_is_direct": false, "least_direct_gap_eV": 1.35, "density_g_per_cm3": 3.39, "volume_Å3_per_atom": 25.64, "magnetic_order": "antiferromagnetic", "kind_of_order_is_decided_in_this_method": true, "net_moment_μB_per_formula_unit": 0.0, "formation_energy_with_spin_orbit_eV_per_atom": -0.984, "band_gap_with_spin_orbit_eV": 1.32, "dimensions_of_bonding": 3, "is_polar": false, "nearest_neighbours_Å": {"Co–Cl": 2.17, "Na–Cl": 2.77, "Tl–Cl": 3.39}, "neighbours": {"Na": "6 Cl (2 at 2.77 and 4 at 2.78 Å) [NaCl₆ octahedron]", "Tl": "12 Cl at 3.39 to 3.73 Å [TlCl₁₂ cuboctahedron]", "Co": "4 Cl (2 at 2.17 and 2 at 2.18 Å) [CoCl₄ tetrahedron, angles 105 to 113°]", "Cl1, Cl3 and Cl4": "1 Co at 2.17 to 2.18 Å, 1 Na at 2.77 to 2.78 Å and 1 Tl at 3.39 to 3.53 Å", "Cl2": "1 Co at 2.17 Å and 3 Tl (1 at 3.55, 1 at 3.67 and 1 at 3.73 Å)"}, "lowest_mixture_of_other_formulas": [{"formula": "CoCl2", "space_group": "R-3m", "share_of_atoms": 0.5, "formation_energy_eV_per_atom": -1.06, "structure_is_from": "the Materials Project"}, {"formula": "Na3TlCl6", "space_group": "P-31c", "share_of_atoms": 0.278, "formation_energy_eV_per_atom": -1.598, "structure_is_by_analogy": true}, {"formula": "TlCl3", "space_group": "C2/m", "share_of_atoms": 0.222, "formation_energy_eV_per_atom": -0.855, "structure_is_from": "the Materials Project"}], "energy_above_that_mixture_meV_per_atom": 163}, "notes_on_the_results": {"notes": ["The crystal's relaxation began in space group R-3 with 12 atoms in the primitive cell, and didn't keep that symmetry.", "Through its 6 Cl, Na shares corners with 6 Tl and 6 Co. Through its 12 Cl, Tl shares edges with 6 Tl and 6 Co, and corners with 6 Na. Through its 4 Cl, Co shares edges with 3 Tl, and corners with 3 Na.", "Occupations of the d shells' natural orbitals, out of 1 for each spin, with U = 2.3 eV on Co: Co, majority 1.00 × 5 and minority 1.00, 0.36, 0.35, 0.22, 0.19.", "The electrons with a U may settle in several states, and this is the lowest that a search found in this cell. The orbitals with a U have less symmetry than the starting structure, and the atoms were free to follow."]}, "run_times": {"relaxation_and_ground_state": ["The learned potential PET-OMat, first guess at the structure, which DFT may not use (12 atoms): 10 s on 4 vCPUs (AMD EPYC).", "Our DFT code, r²SCAN+U+rVV10 single point (12 atoms, 32 k-points, spin-polarised): 42 s on 4 vCPUs (AMD EPYC).", "Our DFT code, r²SCAN+U+rVV10 search for the lowest filling of the orbitals, 2 runs (12 atoms, spin-polarised, light settings): 2.6 min (16 k-points) and 4.7 min (12 k-points) on 4 vCPUs (AMD EPYC).", "Our DFT code, r²SCAN+U+rVV10 search for the lowest filling of the orbitals (24 atoms, 8 k-points, spin-polarised, light settings): 15 s on 16 vCPUs (AMD EPYC).", "Our DFT code, r²SCAN+U+rVV10 single point, 11 runs (12 atoms): from 6 s (24 k-points, light settings) to 25 s (32 k-points, spin-polarised) on 4 vCPUs (AMD EPYC), summing to 2.1 min.", "Our DFT code, r²SCAN+U+rVV10 single point, 21 runs (spin-polarised): from 4 s (24 atoms, 12 k-points, light settings) to 8 s (12 atoms, 32 k-points) on 16 vCPUs (AMD EPYC), summing to 2.0 min.", "Our DFT code, r²SCAN+U+rVV10 relaxation, 6 runs (spin-polarised): from 8 s (12 atoms, 32 k-points, 2 steps) to 32 s (24 atoms, 72 k-points, 4 steps) on 16 vCPUs (AMD EPYC), summing to 1.8 min.", "Our DFT code, r²SCAN+U+rVV10 single point with band energies, 4 runs (24 atoms, spin-polarised): from 10 s (12 k-points, bands at 16 k-points) to 34 s (72 k-points, bands at 82 k-points) on 16 vCPUs (AMD EPYC), summing to 93 s.", "Our DFT code, r²SCAN+U+rVV10+SOC single point with band energies (24 atoms, 12 k-points, bands at 16 k-points): 26 s on 16 vCPUs (AMD EPYC).", "Together these used 2.3 vCPU-hours."]}}